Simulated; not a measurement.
{"formula": "BaPd(NO2)4·H2O", "space_group": "P2_1/c", "property": "refractive index and optical absorption", "method": {"name": "r²SCAN by independent particles, moved to HSE06's gap, without excitons, local fields, phonons or spin–orbit coupling", "program": "dft", "known_error": "In our tests on 54 crystals with direct gaps over 1.2 eV, it missed the refractive index measured below the gap by 3% on average, while Abbe numbers were about a quarter too high, and absorption near the edge was often only half the measured."}, "notes": ["If this gap lies between the filled and the empty d levels of Pd, excitations within that shell can absorb light far below it.", "The onsets share the error of HSE06's gap. We have no test on such crystals, and in our tests on nine compounds of Pd, Pt or Ir without moments, none an oxide, fluoride or chloride, HSE06 missed the measured gap by 0.3 eV on average, either way.", "Coordinates of k are in the reciprocal axes of the conventional cell.", "The remaining notes are on the crystal's structure and ground state.", "In our tests on compounds of Rh, Ir, Pd, Pt or Au with oxygen or a halogen, the gap in r²SCAN was typically 30 to 50% narrower than HSE06's, which may itself be too wide."], "caution": "The crystal's structure or ground state is in some doubt; see the notes after the results.", "values": {"refractive_index_at_long_wavelengths": 1.81, "electronic_permittivity": 3.28, "refractive_index_at_589_nm": 1.86, "refractive_index_at_589_nm_by_polarisation": {"at 6° from c": 1.84, "nearly perpendicular to the bc plane": 1.84, "along b": 1.92}, "birefringence_at_long_wavelengths": 0.082, "birefringence_at_589_nm": 0.082, "abbe_number": 20, "onset_of_direct_absorption_at_1_per_μm_eV": 3.89, "onset_above_band_gap_eV": 0.03, "onset_of_direct_absorption_at_10_per_μm_eV": 4.24, "direct_absorption_at_589_nm_per_μm": 0, "efficiency_of_an_ideal_solar_cell_0.5_μm_thick_by_direct_absorption_percent": 0.1}, "structure": {"cell": {"a": 10.621, "b": 7.545, "c": 14.119, "beta": 128.98}, "sites": [["Ba", "4e", 0.1953, 0.0861, 0.3162], ["Pd", "4e", 0.3685, 0.6036, 0.2465], ["N", "4e", 0.1694, 0.588, 0.2371], ["N", "4e", 0.2429, 0.5246, 0.0693], ["N", "4e", 0.4352, 0.1196, 0.2468], ["N", "4e", 0.4919, 0.1972, 0.0799], ["H", "4e", 0.0882, 0.0491, 0.9794], ["H", "4e", 0.1472, 0.6311, 0.4713], ["O", "4e", 0.055, 0.5515, 0.4264], ["O", "4e", 0.1102, 0.7246, 0.2441], ["O", "4e", 0.1015, 0.0548, 0.7206], ["O", "4e", 0.1933, 0.1282, 0.5354], ["O", "4e", 0.2317, 0.6315, -0.0025], ["O", "4e", 0.3219, 0.0135, 0.1854], ["O", "4e", 0.3737, 0.1156, -0.0052], ["O", "4e", 0.4338, 0.2326, 0.3095], ["O", "4e", 0.4811, 0.6501, 0.9374]], "relaxed_in": "r²SCAN", "starting_structure": "a calculated one from the Materials Project"}, "ground_state": {"method": "r²SCAN", "program": "dft", "energy_above_hull_meV_per_atom": 90, "magnetic_order": "none"}, "notes_on_the_results": {"notes": ["Every transition is moved up by 1.48 eV, which makes the least direct gap 3.87 eV, as in HSE06. That is also its band gap, to within 0.02 eV.", "The transition across r²SCAN's least direct gap, at a point near k = (0.04, 0, −0.17), is weak: its Kane energy 2|p|²/m is 0.03 eV, as a mean over polarisations. Several states lie at each end, and the Kane energy is summed over those at one end. The first transition at that point whose mean Kane energy is 1 eV or more lies 1.15 eV higher.", "Some polarisation reaches 1 per μm at 3.87 eV, and at 4.06 eV all of them do, a spread of 0.19 eV. The first polarisation lies along b and the last at 16° from c, 90° apart.", "Up to 11 eV, the mean ε₂, smoothed by 0.1 eV, has peaks of 5.8 at 5.4 eV, 5.8 at 6.9 eV and 0.28 at 8.0 eV.", "The remaining notes are on the crystal's structure and ground state.", "The crystal's relaxation moved far from the starting structure."]}, "run_times": {"this_property": ["HSE06 single point with band energies (68 atoms, 12 k-points, bands at 9 k-points): 90 s on 32 vCPUs (Intel Xeon).", "r²SCAN single point with independent-particle optics (68 atoms, 24 k-points, 12-point k-mesh for the optics, 440 bands, k·p interpolation between the k-points): 2.1 min on 16 vCPUs (Intel Xeon).", "r²SCAN single point with independent-particle optics (68 atoms, 24 k-points, 1 k-point for the optics, 134 empty bands): 60 s on 16 vCPUs (Intel Xeon).", "Together these used 98 vCPU-minutes."]}}